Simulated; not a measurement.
{"formula": "AgScS2", "space_group": "P-3m1", "property": "point defect", "of": {"defect": "Zr on Sc's site"}, "method": {"name": "r²SCAN supercell at one k-point, searched from several starting structures in PBEsol, corrected for its size, and set against HSE06's band edges", "program": "VASP 6.6.1, with our DFT code for the band edges and the permittivity, and pydefect 0.10.1 for the correction"}, "notes": ["Charges from +1 to −3 were calculated, in a supercell of 48 atoms whose images lie 9.8 Å apart. There, at one mean-value k-point, away from Γ, VASP relaxed 20 defect structures with PBEsol, and then, with r²SCAN, the best at each charge that the defect held. A relaxation stops, often at its first step in the second functional, once it is predicted to gain under 4 meV more in the first or 8 meV in the second, and that gain is counted. One that runs out of steps may have up to 50 meV left. The size correction (after Kumagai and Oba) uses a static permittivity of 15 to 30 by axis.", "Only the nearest neighbours are listed, so longer bonds may be left out.", "The remaining notes are on the crystal's structure and ground state.", "r²SCAN puts Cu's and Ag's filled d levels too high, so such a compound's gap is typically 0.6 to 1.1 eV too narrow, and can close."], "caution": "Some of these results are doubtful; see the notes after them.", "structure": {"cell": {"a": 3.718, "c": 6.434}, "sites": [["Ag", "1a", 0, 0, 0], ["Sc", "1b", 0, 0, 0.5], ["S", "2d", "1/3", "2/3", 0.2739]], "relaxed_in": "r²SCAN", "starting_structure": "a calculated one from the Open Quantum Materials Database"}, "values": {"host_band_gap_eV": 1.94, "stable_charges": [1, 0], "further_charges_may_be_stable": true, "transition_levels": [{"charges": "+1/0", "above_valence_band_eV": 1.92, "below_conduction_band_eV": 0.01, "kind": "shallow donor"}], "formation_energy_with_fermi_level_at_valence_band_top_eV": {"+1": -0.55, "0": 1.37}, "formation_energy_with_fermi_level_in_mid_gap_eV": 0.41, "growth_for_these_energies": {"favours_the_defect": "most", "chemical_potentials_from_elements_at_0_K_eV": {"Zr": -4.89, "Sc": -4.95}, "in_equilibrium_with": ["elemental Ag", "solid AgScZrS₄ from Alexandria"]}}, "ground_state": {"method": "r²SCAN", "program": "our DFT code", "energy_above_hull_meV_per_atom": 0, "magnetic_order": "none"}, "notes_on_the_results": {"notes": ["Aligned by the mean electrostatic potential, HSE06's valence-band top lies 0.39 eV below r²SCAN's, and its conduction-band bottom 0.26 eV above r²SCAN's, whose gap is 1.29 eV with the supercell's settings. Unless it is said below, a deep level stays put while those edges move, so its depth changes by that edge's shift.", "The level (+1/0) is shallow: no deeper state of its electron was found by a search that began in PBEsol, and a hydrogen-like model with a calculated band mass of 0.57 free-electron masses binds it by roughly 0.013 eV.", "At a charge of +1, it has 6 S at 2.58 Å, where Sc had 6 S at 2.59 Å.", "Where Zr has a partly filled d or f shell, its levels are less sure, since r²SCAN misplaces such a shell. At a charge of −1 the extra electrons spread widely from each of the search's usual starting structures that settled in PBEsol, whose conduction band lies too low. So four distorted starting structures were relaxed again at a k-point where that band lies 0.09 eV higher. None gave a settled structure with those electrons localised in the gap. A DX centre isn't ruled out.", "These numbers aren't settled, and are only for information. With the Fermi level at the valence-band top, the formation energy came out at 3.68 eV at a charge of −1.", "With the Fermi level at the valence-band top, the formation energy is 5.81 eV at a charge of −2 and 8.11 eV at −3. By these runs those charges are never stable, and in a larger cell the defect may not keep them.", "With the Fermi level less than 0.55 eV above the valence-band top its energy is below zero, so it would form until it had pushed the Fermi level back.", "Another form of this crystal is 4 meV per atom lower, so this one may be unstable to a distortion that this supercell can't hold."], "on_the_method": {"known_error": "Twenty donors' levels were 0.15 eV from measured ones on average, but the seven deeper than 0.1 eV were 0.4 off and the worst 1.4; formation energies were 0.5 eV off for Schottky and Frenkel pairs, nearly all in halides, and a like calculation of neutral oxygen vacancies was 0.8 eV off."}}, "run_times": {"this_property": ["Our DFT code, r²SCAN single point (4 atoms, 144 k-points): 7 s on 4 vCPUs (Intel Xeon).", "Our DFT code, HSE06 single point with band energies (4 atoms, 243 k-points, bands at 3 k-points): 30 s on 16 vCPUs (Intel Xeon).", "Our DFT code, r²SCAN single point with band energies (4 atoms, 288 k-points, bands at 4 k-points): 8 s on 4 vCPUs (Intel Xeon).", "Our DFT code, r²SCAN DFPT Γ-point phonons, permittivity and Born charges with their ground state (4 atoms, 243 k-points, further k-points of its own for the field's response): 41 s on 4 vCPUs (AMD EPYC).", "Our DFT code, r²SCAN DFPT Γ-point phonons with their ground state (4 atoms, 972 k-points): 13 s on 16 vCPUs (AMD EPYC).", "pydefect, finite-size charge corrections, 24 runs: 2 to 3 s each on 4 vCPUs, summing to 52 s.", "Its runs, timed or not, include those on the perfect crystal, and any on an element, but not those behind its hull of competing phases."]}}